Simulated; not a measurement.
{"formula": "K2TlBO3", "space_group": "Pmmn", "property": "effective masses", "method": {"name": "r²SCAN without spin–orbit coupling or phonons, as the bare bands' conductivity masses, averaged over each edge's carriers at 300 K", "program": "The DFT code and BoltzTraP2 26.3.1", "known_error": "Without spin–orbit coupling, masses in compounds of Tl, Pb, Bi, Po or At can be far off, and in our tests on two lead chalcogenides were about four times the measured ones or more."}, "notes": ["A carrier's mass is the harmonic mean over directions.", "The distance to the next band is the least at one k-point, among the states within 0.1 eV of the edge.", "Spin–orbit coupling on its heavy atoms can change the masses markedly.", "Coordinates of k are in the reciprocal axes of the conventional cell.", "The remaining notes are on the crystal's structure and ground state.", "The gap in r²SCAN is typically 20 to 30% too narrow, by our tests.", "With spin–orbit coupling a gap in r²SCAN is usually too narrow, so it needn't be nearer the real one than the gap without."], "values": {"electron_mass_mₑ": 0.76, "electron_masses_by_direction_mₑ": {"along b": 0.37, "along c": 1.5, "along a": 1.6}, "electron_density_of_states_mass_mₑ": 1.5, "effective_density_of_conduction_states_at_300_K_per_cm3": 4.4e+19, "conduction_bottom_at": "zone-boundary point k = (0.5, 0.5, 0)", "distance_to_the_next_conduction_band_eV": 0.0, "hole_mass_mₑ": 1.5, "hole_masses_by_direction_mₑ": {"along a": 0.54, "along b": 8.9, "along c": 9.0}, "hole_density_of_states_mass_mₑ": 4.3, "effective_density_of_valence_states_at_300_K_per_cm3": 2.2e+20, "valence_top_at": "zone-boundary point k = (0.5, 0.5, 0)", "distance_to_the_next_valence_band_eV": 0.0}, "structure": {"origin_choice": 2, "cell": {"a": 5.761, "b": 6.977, "c": 6.098}, "sites": [["K", "4e", 0.25, 0.5237, 0.1028], ["Tl", "2a", 0.25, 0.25, 0.5454], ["B", "2b", 0.25, 0.75, 0.6579], ["O", "2b", 0.25, 0.75, 0.4334], ["O", "4f", 0.5413, 0.25, 0.2244]], "relaxed_in": "r²SCAN", "starting_structure": "a calculated one from the Open Quantum Materials Database"}, "ground_state": {"method": "r²SCAN", "program": "dft", "energy_above_hull_meV_per_atom": 42, "magnetic_order": "none"}, "notes_on_the_results": {"notes": ["Two bands meet at the conduction bottom, to within 5 meV.", "Two bands meet at the valence top, to within 5 meV."]}, "run_times": {"this_property": ["r²SCAN single point with band energies (14 atoms, 36 k-points, bands at 45 k-points): 18 s on 4 vCPUs (Intel Xeon).", "r²SCAN single point with band energies, 5 runs (14 atoms, 36 k-points): from 12 s (bands at 248 k-points) to 15 s (bands at 320 k-points) on 16 vCPUs (Intel Xeon), summing to 67 s.", "BoltzTraP2, band interpolation and Boltzmann transport (14 atoms, 4 bands, 770 irreducible k-points): 17 s on 4 vCPUs (Intel Xeon).", "Together these used 20 vCPU-minutes."]}}